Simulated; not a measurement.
{"formula": "PbInPuBr6", "space_group": "P-31c", "property": "magnetic ground state among collinear orders", "method": {"name": "r²SCAN+U (U = 1 eV on Pu)", "program": "dft", "known_error": "Our tests don't give its error for the magnetic order of a compound of Np or Pu, and it can choose the wrong order, or give one to a crystal that really has none."}, "notes": ["The moments are spins alone, and a site's is that within a sphere whose radius is about 0.4 of its atom's shortest bond.", "The values with spin–orbit coupling rest on a further run, with no atom moved and the spins started along c. All the others leave it out. A small change in an actinide's spin doesn't show that the coupling matters little.", "The moments on plutonium are the spins alone, without the orbital moment, which opposes the spin and is usually as large or larger. The real moments on plutonium, and their order, may be quite different, or they may vanish. With five 5f electrons plutonium's real moment is about 1 μB at most, and with six it is zero, so a larger spin here doesn't mean a larger real moment."], "caution": "Some of these results are doubtful; see the notes after them.", "structure": {"cell": {"a": 7.678, "c": 13.812}, "sites": [["Pb", "2c", "1/3", "2/3", 0.25], ["In", "2b", 0, 0, 0], ["Pu", "2d", "2/3", "1/3", 0.25], ["Br", "12i", 0.0141, 0.368, 0.6303]], "relaxed_in": "r²SCAN+U (U = 1 eV on Pu)", "starting_structure": "a calculated one from the Alexandria database"}, "values": {"magnetic_order": "ferromagnetic", "kind_of_order_is_decided_in_this_method": false, "net_moment_μB_per_formula_unit": 5.0, "magnetisation_T": 0.17, "site_moments_μB": {"Pu": 4.82}, "with_spin_orbit": {"sizes_of_spin_moments_μB": {"Pu": 4.65}, "net_spin_moment_μB_per_formula_unit": 4.86}, "without_it_on_the_same_k_points": {"sizes_of_spin_moments_μB": {"Pu": 4.82}, "net_spin_moment_μB_per_formula_unit": 5.0}}, "ground_state": {"method": "r²SCAN+U", "program": "dft", "energy_above_hull_meV_per_atom": 12}, "notes_on_the_results": {"notes": ["The magnetic order is undecided, since the lowest states are too close to rank with confidence. One of them has opposed spins and no net moment, and the values are for another. The spins lie 7.7 Å or more apart and hardly couple, so they would be paramagnetic at all but the lowest temperatures.", "This is the lowest state found from nine collinear starts. The gap depends on the order: in r²SCAN+U and on the same k-points, another state, with opposed spins and no net moment, has a gap that is 0.10 eV wider.", "An order of the f orbitals shifts atoms by up to 0.02 Å, which is averaged out in the structure that is given. Before that averaging, Pu has 6 Br (4 at 2.89 and 2 at 2.91 Å).", "The electrons with a U may settle in several states, and this is the lowest that a search found in this cell. The orbitals with a U have less symmetry than the starting structure, and the atoms were free to follow. A run that starts from free atoms' orbitals, with high parallel spins, ends instead in a metal. That lies 56 meV per atom above the lowest state that a search of the orbitals finds, with both on a starting guess that a learned potential had relaxed and DFT hadn't."]}}